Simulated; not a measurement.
{"formula": "PtCu2Ga2", "space_group": "C2/m", "property": "Bader charges", "method": {"name": "r²SCAN, with Bader's analysis of the density", "program": "our DFT code", "known_error": "In our tests on over 100 crystals, our DFT code's and VASP's mean charges of an element differed by 0.01 e in the median, and by about 0.3 e at most, in perchlorates, where our DFT code's match a calculation with all the electrons."}, "notes": ["A Bader charge is not an oxidation state: in a salt it's usually smaller, and in an alloy it also counts how the atoms share the space.", "Our own script averages the atoms' charges, and gives any maximum of the density on a bond between two like atoms of a non-metal or metalloid to those atoms.", "Electrons between the atoms, as in an electride, count as an atom's unless the density has a maximum there.", "The values leave out spin–orbit coupling."], "structure": {"cell": {"a": 8.192, "b": 3.591, "c": 6.21, "beta": 132.27}, "sites": [["Pt", "2a", 0, 0, 0], ["Cu", "4i", 0.1942, 0, 0.5889], ["Ga", "4i", 0.4124, 0, 0.2183]], "relaxed_in": "r²SCAN", "starting_structure": "a calculated one from the Alexandria database"}, "values": {"mean_charges_e": {"Pt": -1.0, "Cu": 0.04, "Ga": 0.46}, "mean_basin_volumes_Å3": {"Pt": 19.5, "Cu": 11.7, "Ga": 12.3}}, "ground_state": {"method": "r²SCAN", "program": "our DFT code", "energy_above_hull_meV_per_atom": 71, "magnetic_order": "none"}, "run_times": {"this_property": ["Our DFT code, r²SCAN single point with Bader charges (5 atoms, 1,296 k-points): 37 s on 4 vCPUs (AMD EPYC)."]}}